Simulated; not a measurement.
{"formula": "Ag2ZnSnS4", "space_group": "I-4", "property": "surface energy and band edges", "of": {"face": "(0 0 1)", "terminations": ["half a plane of AgZn, with 2 S at 1.32 Å beneath it as cut", "half a plane of AgZn, with 2 S at 1.32 Å beneath it as cut"]}, "method": {"name": "r²SCAN on a slab, with HSE06 for the band edges that are marked so", "program": "dft", "known_error": "In our tests on ten faces, ionisation energies were on average 0.4 eV off in HSE06 and 0.8 in r²SCAN, and up to 1.1 and 1.7 too low (MgO), and seven faces' affinities 0.3 and 0.4 eV off on average, and up to 0.9 and 1.2; the surface energy is untested."}, "notes": ["The cut leaves half of one plane on each side, and a face that ends in a whole plane can have very different values.", "The cut breaks 5.9 Ag–S (2.55 Å) and 5.9 Zn–S (2.34 Å) bonds per nm², for the two new faces together.", "The slab's two sides end in the same planes, but their atoms may lie differently, so its energy and stress are their means, and any pair of numbers has one for each.", "The slab is bare and stoichiometric. A learned potential (PET-OMat) chose its cut and starting positions, from which r²SCAN relaxed it, with its middle held. A reconstruction may have been missed.", "The values leave out spin–orbit coupling.", "The remaining notes are on the crystal's structure and ground state.", "r²SCAN puts Cu's and Ag's filled d levels too high, so such a compound's gap is typically 0.6 to 1.1 eV too narrow, and can close."], "caution": "Some of these results are doubtful; see the notes after them.", "structure": {"cell": {"a": 5.818, "c": 10.861}, "sites": [["Ag", "2a", 0, 0, 0], ["Ag", "2c", 0, 0.5, 0.25], ["Zn", "2b", 0, 0, 0.5], ["Sn", "2d", 0, 0.5, 0.75], ["S", "8g", 0.2238, 0.2448, 0.6213]], "relaxed_in": "r²SCAN", "starting_structure": "a calculated one from the Alexandria database", "slab": {"atoms": 64, "thickness_A": 21.7, "surface_cell": {"a": 8.23, "b": 8.23, "gamma": 90.0}}}, "values": {"mean_surface_energy_J_per_m2": 0.64, "ionisation_energy_eV": [4.88, 5.69], "electron_affinity_eV": [3.92, 4.73], "ionisation_energy_hse06_eV": [5.27, 6.14], "electron_affinity_hse06_eV": [3.64, 4.5], "mean_tensile_surface_stress_averaged_over_directions_N_per_m": -0.1, "outer_atoms_move_out_from_slab_middle_A": [{"Zn": -1.07, "Ag": -0.4}, {"Zn": -1.41, "Ag": -1.09}]}, "ground_state": {"method": "r²SCAN", "program": "dft", "energy_above_hull_meV_per_atom": 0, "magnetic_order": "none"}, "notes_on_the_results": {"notes": ["Relaxing moves Zn atoms by up to 1.4 Å, so the values are of a face that has rearranged, and may no longer end as it was cut."]}, "run_times": {"this_property": ["The learned potential PET-OMat, first guess at the structure, which DFT may not use (8 atoms): 7 s on 4 vCPUs (AMD EPYC).", "The learned potential PET-OMat, screening and relaxations of candidate slabs, 5 runs (at most 128 atoms): from 51 s (1 face) to 3.2 min (14 faces) on 16 vCPUs, summing to 7.8 min.", "r²SCAN single point, 31 runs: from 21 s (16 atoms, 112 k-points) to 12 min (80 atoms, 40 k-points, cell with vacuum) on 16 vCPUs, summing to 64 min.", "r²SCAN single point, 5 runs: from 27 s (8 atoms, 225 k-points) to 65 s (48 atoms, 4 k-points, cell with vacuum) on 4 vCPUs (Intel Xeon), summing to 3.4 min.", "r²SCAN relaxation in a fixed cell, 4 runs (cell with vacuum): from 42 s (48 atoms, 9 k-points, 6 steps) to 91 s (48 atoms, 12 k-points, 7 steps) on 16 vCPUs, summing to 4.2 min.", "r²SCAN single point with band energies, 2 runs (cell with vacuum): 44 s (48 atoms, 15 k-points, bands at 22 k-points) and 2.7 min (64 atoms, 16 k-points, bands at 20 k-points) on 16 vCPUs.", "r²SCAN single point with band energies, 2 runs (8 atoms, bands at 1 k-point): 9 s (75 k-points) and 11 s (5×5×5 k-mesh) on 4 vCPUs (Intel Xeon).", "HSE06 single point with band energies (8 atoms, 75 k-points, bands at 1 k-point): 18 s on 16 vCPUs (Intel Xeon).", "HSE06 single point, 2 runs (cell with vacuum): 74 s (48 atoms, 4 k-points) and 2.1 min (32 atoms, 6 k-points) on 16 vCPUs.", "Together these used 23 vCPU-hours.", "These runs were for 8 cuts of its faces together."]}}